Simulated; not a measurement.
{"formula": "Sc10In3Te3", "space_group": "P-62m", "property": "a calculation that gave no result", "of": {"calculation": "the Boltzmann equation for a magnet"}, "method": {"name": "An attempt at harmonic phonons and their coupling to each spin's electrons by linear response in PBEsol, without spin–orbit coupling, and then at the Boltzmann equation", "program": "dft"}, "caution": "The crystal's structure or ground state is in some doubt; see the notes after the results.", "structure": {"cell": {"a": 8.456, "c": 5.984}, "sites": [["Sc", "3f", 0.2368, 0, 0], ["Sc", "3g", 0.76, 0, 0.5], ["Sc", "4h", "1/3", "2/3", 0.2488], ["In", "3f", 0.6097, 0, 0], ["Te", "3g", 0.389, 0, 0.5]], "relaxed_in": "r²SCAN", "starting_structure": "a calculated one from the Alexandria database"}, "ground_state": {"method": "r²SCAN", "program": "dft", "energy_above_hull_meV_per_atom": 35, "magnetic_order": "antiferromagnetic"}, "notes_on_the_results": {"notes": ["It was stopped before it finished.", "The remaining notes are on the crystal's structure and ground state.", "DFT often gives a metal weak moments that the real one lacks, so this one's may not be real."]}, "run_times": {"this_calculation": ["PBEsol single point, 2 runs (16 atoms): 25 s (36 k-points, spin-polarised) and 32 s (324 k-points) on 4 vCPUs (AMD EPYC).", "PBEsol single point (16 atoms, 324 k-points, spin-polarised): 25 s on 16 vCPUs (AMD EPYC).", "PBEsol relaxation (16 atoms, 175 k-points, 6 steps): 16 s on 16 vCPUs (AMD EPYC).", "PBEsol DFPT electron–phonon coupling with its ground state and Boltzmann resistivity, unfinished (16 atoms, 6×6×6 k-mesh, 2×2×2 q-mesh, spin-polarised): 20 h on 60 vCPUs (Intel Xeon).", "Together these used 1200 vCPU-hours."]}}